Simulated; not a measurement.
{"formula": "TiRhGa2", "space_group": "Cmcm", "property": "Bader charges", "method": {"name": "r²SCAN, with Bader's analysis of the density", "program": "our DFT code", "known_error": "In our tests on over 100 crystals, our DFT code's and VASP's mean charges of an element differed by 0.01 e in the median, and by about 0.3 e at most, in perchlorates, where our DFT code's match a calculation with all the electrons."}, "notes": ["A Bader charge is not an oxidation state: in a salt it's usually smaller, and in an alloy it also counts how the atoms share the space.", "Our own script averages the atoms' charges, and gives any maximum of the density on a bond between two like atoms of a non-metal or metalloid to those atoms.", "Electrons between the atoms, as in an electride, count as an atom's unless the density has a maximum there."], "structure": {"cell": {"a": 4.121, "b": 9.514, "c": 6.249}, "sites": [["Ti", "4c", 0, 0.0795, 0.25], ["Rh", "4c", 0, 0.8027, 0.25], ["Ga", "8f", 0, 0.3709, 0.043]], "relaxed_in": "r²SCAN", "starting_structure": "a calculated one from the Alexandria database"}, "values": {"mean_charges_e": {"Ti": 1.42, "Rh": -1.31, "Ga": -0.06}, "mean_basin_volumes_Å3": {"Ti": 11.3, "Rh": 19.8, "Ga": 15.1}}, "ground_state": {"method": "r²SCAN", "program": "our DFT code", "energy_above_hull_meV_per_atom": 111, "magnetic_order": "none"}, "run_times": {"this_property": ["Our DFT code, r²SCAN single point with Bader charges (8 atoms, 800 k-points): 55 s on 4 vCPUs (Intel Xeon)."]}}